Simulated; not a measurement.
{"formula": "Ba3IrO6", "space_group": "P4/mnc", "property": "Mössbauer parameters", "of": {"nucleus": "193Ir"}, "method": {"name": "r²SCAN", "program": "dft", "known_error": "These runs use the DFT code's usual PAW data, as the ground state did."}, "notes": ["The hyperfine field rests on the calculated magnetic order, leaves out its orbital and dipolar parts, which can be as large, and isn't given as a value. It has hardly been tested at this nucleus, and may be several times off.", "Spin–orbit coupling is left out, which can move the gradients at and beside Ir. In our tests it moved some heavy elements' by next to nothing, and Bi's in Bi₂Se₃ by over half.", "The gradients are those of the magnetic state, whose order, uneven filling of the orbitals or slight distortion can give a site a gradient or an asymmetry that the structure's symmetry forbids.", "The gradient at Ir depends on how its open d shell is filled, which spin–orbit coupling, left out here, can change. In our tests on four salts of Fe with nearly degenerate d orbitals, the splittings were mostly 1.6 to 3 times too large.", "The remaining notes are on the crystal's structure and ground state.", "The magnetic orders were compared without spin–orbit coupling, which is strong on Ir, and can change which is lowest.", "r²SCAN can choose the wrong magnetic order, or give one to a crystal that really has none."], "caution": "The crystal's structure or ground state is in some doubt; see the notes after the results.", "structure": {"cell": {"a": 6.134, "c": 8.931}, "sites": [["Ba", "2a", 0, 0, 0], ["Ba", "4d", 0, 0.5, 0.25], ["Ir", "2b", 0, 0, 0.5], ["O", "4e", 0, 0, 0.2821], ["O", "8h", 0.2229, 0.3521, 0]], "relaxed_in": "r²SCAN", "starting_structure": "a calculated one from the Alexandria database"}, "values": {"sites": {"Ir": {"isomer_shift_mm_per_s": 0.99, "quadrupole_splitting_mm_per_s": 0.85, "Vzz_1e21_V_per_m2": 5.5, "asymmetry": 0.02, "Vzz_axis": "along c (towards a neighbouring O)", "contact_hyperfine_field_T": null}}}, "ground_state": {"method": "r²SCAN", "program": "dft", "energy_above_hull_meV_per_atom": 17, "magnetic_order": "antiferromagnetic"}, "notes_on_the_results": {"notes": ["The parameters are for atoms at rest. Velocities are for the γ ray of 73 keV. The splitting has the sign of eQVzz, for the ground level's tabulated quadrupole moment Q of +751 mb (Stone, IAEA, INDC(NDS)-0833, 2021).", "At Ir the calculation gives a contact hyperfine field of size 91.0 T.", "By Löwdin's projections in the DFT code, Ir's d orbitals hold 6.51 electrons, and dxy + dx²−y² − (dxz + dyz)/2 − dz² is +0.01, with z along the axis of Vzz. These counts move charge from anions to cations, so they compare only between sites with like neighbours, and to about 0.03 electron. A positive imbalance makes Vzz more positive, but uneven p orbitals, which aren't counted, often outweigh it.", "The isomer shift is against Ir metal, from the density at the nucleus by a straight line that is fitted to the measured shifts of 7 sites. So few sites make the known error itself unsure, and five of them are complex ions, which we calculated in salts of our own choice.", "The remaining notes are on the crystal's structure and ground state.", "The crystal lies 17 meV per atom above another structure of this formula, one from OQMD in space group C2/m.", "Without a U, the gap in r²SCAN of a compound with moments on an open d shell can be several times too narrow."]}, "run_times": {"this_property": ["r²SCAN single point with electric field gradients (40 atoms, 54 k-points, spin-polarised): 2.5 min on 4 vCPUs (Intel Xeon).", "r²SCAN single point (40 atoms, 54 k-points, spin-polarised): 36 s on 16 vCPUs (AMD EPYC).", "Together these used 20 vCPU-minutes."]}}